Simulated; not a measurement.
{"formula": "Ba3Bi2O6", "space_group": "P-1", "property": "large polarons", "method": {"name": "r²SCAN, by Fröhlich's model and Feynman's solution of it, from the band masses, the Born charges and the vibrations at Γ", "program": "our DFT code", "known_error": "In our tests on six simple semiconductors and halides, the electrons' coupling lay within 20% of the value that follows from measurements in five (listed by Devreese, arXiv:cond-mat/0004497) and was half of it in CuCl (whose measured phonon we took from memory), and holes, edges of d or f bands and compounds of Pb, Bi or Po weren't tested."}, "notes": ["Spin–orbit coupling is left out. Where an edge is made of the levels of Bi, other than s levels, it can change that carrier's mass severalfold, and the other values change with the mass.", "Masses are in electron masses, at the polar phonons' energy from each band edge, and α is the Fröhlich coupling. The model leaves out short-range forces, which can trap a carrier whatever its α.", "Here k is in the reciprocal vectors of the cell that is given."], "values": {"electron_frohlich_coupling": null, "electron_polaron_binding_meV": null, "electron_polaron_mass_m_e": null, "hole_frohlich_coupling": 8.67, "hole_polaron_binding_meV": null, "hole_polaron_mass_m_e": null, "mean_longitudinal_polar_phonon_meV": 33}, "structure": {"cell": {"a": 6.344, "b": 9.93, "c": 12.091, "alpha": 74.26, "beta": 89.59, "gamma": 71.58}, "sites": [["Ba", "1a", 0, 0, 0], ["Ba", "2i", 0.1159, 0.7279, 0.7838], ["Ba", "2i", 0.1799, 0.6026, 0.1997], ["Ba", "2i", 0.4065, 0.2095, 0.4254], ["Ba", "2i", 0.4925, 0.0343, 0.799], ["Bi", "2i", 0.0475, 0.8916, 0.3836], ["Bi", "2i", 0.2535, 0.5029, 0.5742], ["Bi", "2i", 0.3497, 0.3398, 0.989], ["O", "2i", 0.0278, 0.4212, 0.3456], ["O", "2i", 0.1181, 0.8757, 0.2193], ["O", "2i", 0.2229, 0.0391, 0.3699], ["O", "2i", 0.2579, 0.9453, 0.6676], ["O", "2i", 0.2758, 0.32, 0.1562], ["O", "2i", 0.2798, 0.1553, 0.9752], ["O", "2i", 0.3049, 0.7449, 0.9835], ["O", "2i", 0.3115, 0.279, 0.6396], ["O", "2i", 0.4449, 0.5557, 0.6853]], "relaxed_in": "r²SCAN", "starting_structure": "a guess, made by putting other elements into another crystal's structure, and relaxing or resizing it with learned potentials"}, "ground_state": {"method": "r²SCAN", "program": "our DFT code", "energy_above_hull_meV_per_atom": 0, "magnetic_order": "none"}, "notes_on_the_results": {"notes": ["ε∞ is 4.01 and ε₀ is 18.7, and 1/ε∞ − 1/ε₀, as a mean over directions, is 0.195. The longitudinal polar modes that screen most lie between 8 and 77 meV. One mean stands for them only roughly.", "Electrons, at the zone-boundary point k = (0.5, 0, 0): the conductivity mass is 2.1, and α uses ⟨√m⟩² = 4.0. Summed over the polar modes, α is 8.52, and with a mean phonon of 33 meV the length √(ħ/2mω) is 5.4 Å. The polaron is bound by 346 meV, and its mass is 270. With the band's anisotropy, the coupling adds to the polaron's mass, to first order, as α = 14.38 would in a round band. By direction and band, the masses run from about 1.0 to 26 or more, so one mass stands for them only roughly. The polaron's binding and mass are unsure, since so strongly coupled a carrier may well trap itself and hop, which a large polaron's model doesn't describe. The conductivity mass and the polaron's mass are unsure, since they depend on how the band is interpolated and averaged between the calculated directions. None of these numbers for the electrons counts as a value, since in some directions their band turns back short of the energy at which its mass is fitted, so that the fitted masses jump from one direction to the next, and since in r²SCAN another valley at Γ, or a flat stretch of the band, lies within 0.05 eV of their edge, and the model leaves that out.", "Holes, at the zone-boundary point k = (0.5, 0, −0.5): the conductivity mass is 4.0, and α uses ⟨√m⟩² = 4.0. Summed over the polar modes, α is 8.67, and with a mean phonon of 33 meV the length √(ħ/2mω) is 5.4 Å. The polaron is bound by 355 meV, and its mass is 270. With the band's anisotropy, the coupling adds to the polaron's mass, to first order, as α = 10.15 would in a round band. By direction and band, the masses run from about 2.1 to 15 or more, so one mass stands for them only roughly. The polaron's binding and mass count as no value, since so strongly coupled a carrier may well trap itself and hop, which a large polaron's model doesn't describe.", "Each band within 0.12 eV of an edge is calculated out to 0.4 Å⁻¹ from it, and interpolated smoothly between the calculated directions. The conductivity mass is from the carriers' mean squared speed in those bands, by Boltzmann's weights. Their kT is set to two fifths of the phonons' energy, so that a parabolic band's current would be carried at that energy.", "For the coupling and the range of masses, a band is taken as a parabola in each direction, which understates α and the polaron's mass where it flattens further out. Where it doesn't reach the phonons' energy, the parabola is fitted where it comes nearest to that, and is rough. In the coupling, a split-off band counts by its Boltzmann factor at 300 K, or is left out if it's over 0.04 eV away and flat in some direction. A polaron's mass is the conductivity mass times the factor that Feynman's whole solution gives for the ellipsoid that best fits its band.", "The remaining notes are on the crystal's structure and ground state.", "An estimate puts this formula's other structure higher. It rests on a stored DFT result in VASP's r²SCAN, shifted by a fit to the scale of our DFT code's r²SCAN. Only the shift depends on a structure that a learned potential relaxed.", "Without spin–orbit coupling, a wide gap in r²SCAN of an oxide of Bi is typically within about 10% of the measured edge of absorption."]}, "run_times": {"this_property": ["Our DFT code, r²SCAN DFPT Γ-point phonons, permittivity and Born charges with their ground state (33 atoms, 18 k-points, further k-points of its own for the field's response): 3.3 min on 16 vCPUs (AMD EPYC).", "Our DFT code, r²SCAN DFPT Γ-point phonons with their ground state (33 atoms, 72 k-points): 17 min on 16 vCPUs (AMD EPYC).", "Our DFT code, r²SCAN single point with band energies, 7 runs (33 atoms, 18 k-points): from 10 s (bands at 7 k-points) to 98 s (bands at 189 k-points) on 16 vCPUs (AMD EPYC), summing to 4.3 min.", "Together these used 6.6 vCPU-hours."]}}